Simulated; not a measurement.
{"formula": "K2SiSeS2", "space_group": "C2/m", "property": "electric field gradients and quadrupole couplings", "method": {"name": "r²SCAN+rVV10", "program": "dft", "known_error": "In our tests on 74 crystals, 83 quadrupole couplings of various elements lay typically 10% from the measured ones, and within 25% four times in five, though small ones can be far off."}, "notes": ["The gradients are for atoms at rest. Vzz is the tensor's principal value of largest size. A coupling is the size of eQVzz/h, for the isotope's tabulated quadrupole moment Q (Stone, IAEA, INDC(NDS)-0833, 2021). A site's number counts its element's sites in the structure's order.", "The remaining notes are on the crystal's structure and ground state.", "The gap in r²SCAN+rVV10 is typically 20 to 30% too narrow, by our tests."], "structure": {"cell": {"a": 13.222, "b": 6.685, "c": 9.328, "beta": 125.61}, "sites": [["K", "4i", 0.0875, 0, 0.362], ["K", "4i", 0.32, 0, 0.2], ["Si", "4i", 0.3835, 0, 0.819], ["Se", "4i", 0.1994, 0, 0.7761], ["S", "4g", 0, 0.2578, 0], ["S", "4i", 0.3832, 0, 0.5968]], "relaxed_in": "r²SCAN+rVV10", "starting_structure": "a calculated one, made by putting other elements into a structure from the Materials Project or the Crystallography Open Database and relaxing it with the learned potential PET-OMat"}, "values": {"sites": {"K1": {"Vzz_1e21_V_per_m2": 1.13, "asymmetry": 0.61, "Vzz_axis": "at 59° to its shortest bond (to S)", "isotope": "39K", "quadrupole_coupling_size_MHz": 1.65, "highest_NQR_line_MHz": 0.874}, "K2": {"Vzz_1e21_V_per_m2": 1.48, "asymmetry": 0.13, "Vzz_axis": "along a", "isotope": "39K", "quadrupole_coupling_size_MHz": 2.16, "highest_NQR_line_MHz": 1.09}, "Si": {"Vzz_1e21_V_per_m2": -3.17, "asymmetry": 0.71}, "Se": {"Vzz_1e21_V_per_m2": 28.9, "asymmetry": 0.17}, "S1": {"Vzz_1e21_V_per_m2": -12.0, "asymmetry": 0.57, "isotope": "33S", "quadrupole_coupling_size_MHz": 20.1, "highest_NQR_line_MHz": 10.6}, "S2": {"Vzz_1e21_V_per_m2": 11.8, "asymmetry": 0.15, "isotope": "33S", "quadrupole_coupling_size_MHz": 19.8, "highest_NQR_line_MHz": 9.95}}}, "ground_state": {"method": "r²SCAN+rVV10", "program": "dft", "energy_above_hull_meV_per_atom": 3, "magnetic_order": "none"}, "run_times": {"this_property": ["r²SCAN+rVV10 single point with electric field gradients (12 atoms, 120 k-points): 12 s on 16 vCPUs (Intel Xeon)."]}}